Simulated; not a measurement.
{"formula": "Y10FeAl3", "space_group": "P6_3/mmc", "property": "relaxed structure and formation energy", "method": {"name": "r²SCAN", "program": "dft", "known_error": "On magnetic metals in our tests, it missed measured formation enthalpies by 0.08 eV per atom and volumes by 2% on average. Its competing phases and elements may have used any of our builds. Put on one zero, their energies agreed within 0.13 meV per atom in nine of ten, but about one magnetic run in fifty ended in another state."}, "notes": ["A learned potential took the relaxation's first steps, and DFT finished it. No distortion of lower symmetry was looked for, except any that an order of spins or orbitals brings, so the crystal may be unstable against one.", "The hull is built from a list of measured and predicted phases of these elements, in the same method. Most of those were relaxed by a learned potential and then loosely by DFT, which in a few left the potential's cell as it was.", "In our tests the cohesive energies of 22 transition metals missed by 0.4 eV per atom on average, and a compound carries its elements' errors in proportion.", "The states at the Fermi level are averaged over about 0.1 eV.", "A label such as Y1 counts that element's sites, in the structure's order.", "The formation energy is relative to hcp Y (ferromagnetic in r²SCAN, unlike the real metal; the moments lower that metal by about 40 meV per Y atom), ferromagnetic bcc Fe and fcc Al.", "Our list of phases has no other structure of this formula, so none was compared.", "r²SCAN puts the magnetic metals Cr, Fe and Co too low in energy beside many of their compounds, so one that has been made can seem unstable, most of all where that element is among its competing phases. In our tests, the formation energies of CoSb, Co₂P, Zr₂Co, HfCo₂, FeGe, FeSi and Cr₃Si lay about 0.1 to 0.2 eV per atom above measured ones, but those of Pt's alloys with Cr or Fe (CrPt₃, FePt, FePt₃ and Fe₃Pt) lay about as far below.", "r²SCAN can give a metal moments that are too large, or that the real one lacks, and can choose the wrong order."], "caution": "Some of these results are doubtful; see the notes after them.", "values": {"formation_energy_eV_per_atom": -0.185, "energy_above_hull_meV_per_atom": 32, "cohesive_energy_eV_per_atom": 4.23, "band_gap_eV": 0.0, "states_at_fermi_level_per_eV_per_atom": 0.74, "unenhanced_sommerfeld_coefficient_mJ_per_K2_per_mol_of_atoms": 1.76, "density_g_per_cm3": 4.44, "volume_Å3_per_atom": 27.4, "magnetic_order": "antiferromagnetic", "kind_of_order_is_decided_in_this_method": true, "net_moment_μB_per_formula_unit": 0.0, "dimensions_of_bonding": 3, "is_polar": false, "nearest_neighbours_Å": {"Y–Fe": 2.76, "Y–Al": 3.05}, "neighbours": {"Y1": "6 Al at 3.05 Å and 6 Y at 3.50 Å [icosahedron]", "Y2": "2 Al at 3.19 Å, 1 Fe at 3.43 Å and 10 Y (4 at 3.51, 2 at 3.62 and 4 at 3.67 Å)", "Y3": "1 Fe at 2.76 Å, 3 Al (1 at 3.42 and 2 at 3.50 Å) and 10 Y at 3.50 to 3.67 Å", "Fe": "9 Y (6 at 2.76 and 3 at 3.43 Å)", "Al": "10 Y at 3.05 to 3.50 Å and 2 Al at 3.21 Å [icosahedron]"}, "lowest_mixture_of_other_formulas": [{"formula": "Y2Al", "space_group": "Pnma", "share_of_atoms": 0.643, "formation_energy_eV_per_atom": -0.336, "structure_is_from": "the Materials Project"}, {"formula": "Y", "share_of_atoms": 0.267}, {"formula": "Y6Fe23", "space_group": "Fm-3m", "share_of_atoms": 0.09, "formation_energy_eV_per_atom": -0.017, "structure_is_from": "the Materials Project"}], "energy_above_that_mixture_meV_per_atom": 32}, "structure": {"cell": {"a": 9.57, "c": 9.675}, "sites": [["Y", "2a", 0, 0, 0], ["Y", "6h", 0.5406, 0.0812, 0.25], ["Y", "12k", 0.2083, 0.4166, 0.0619], ["Fe", "2c", "1/3", "2/3", 0.25], ["Al", "6h", 0.8883, 0.7766, 0.25]], "relaxed_in": "r²SCAN", "before_relaxation": {"source": "a guess, made by putting other elements into another crystal's structure, and relaxing or resizing it with learned potentials", "space_group": "P6_3/mmc", "cell": {"a": 9.586, "c": 9.631}, "sites": [["Y", "2a", 0, 0, 0], ["Y", "6h", 0.54, 0.08, 0.25], ["Y", "12k", 0.2077, 0.4154, 0.0613], ["Fe", "2c", "1/3", "2/3", 0.25], ["Al", "6h", 0.8866, 0.7732, 0.25]]}}, "notes_on_the_results": {"notes": ["The relaxed crystal is itself among the listed phases, one built by analogy with a form of Y₁₀RuAl₃.", "In its magnetic order, a distortion shifts atoms by up to 0.02 Å, which is averaged out in the structure that is given."]}, "run_times": {"relaxation_and_ground_state": ["The learned potential PET-OMat, first guess at the structure, which DFT may not use (28 atoms): 9 s on 4 vCPUs (Intel Xeon).", "r²SCAN single point, 2 runs (28 atoms): 25 s (4×4×4 k-mesh, light settings) and 49 s (3×3×3 k-mesh, spin-polarised) on 4 vCPUs (AMD EPYC).", "r²SCAN single point, 13 runs (spin-polarised): from 22 s (28 atoms, 4×4×4 k-mesh, light settings) to 4.6 min (56 atoms, 108 k-points) on 16 vCPUs (AMD EPYC), summing to 17 min.", "r²SCAN relaxation, 3 runs (spin-polarised): from 46 s (28 atoms, 4×4×4 k-mesh, 5 steps) to 2.7 min (56 atoms, 32 k-points, 4 steps) on 16 vCPUs (AMD EPYC), summing to 5.1 min.", "r²SCAN single point with band energies (56 atoms, 108 k-points, bands at 64 k-points, spin-polarised): 5.4 min on 16 vCPUs (AMD EPYC).", "Together these used 7.4 vCPU-hours."]}}